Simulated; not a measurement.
{"formula": "C12H11CdN9O3", "space_group": "C2", "property": "refractive index and optical absorption", "method": {"name": "r²SCAN+rVV10 by independent particles, moved to HSE06's gap, without excitons, local fields, phonons or spin–orbit coupling", "program": "dft", "known_error": "In our tests on 54 crystals with direct gaps over 1.2 eV, it missed the refractive index measured below the gap by 3% on average, while Abbe numbers were about a quarter too high, and absorption near the edge was often only half the measured."}, "notes": ["Local fields would lower the index and the absorption most for light polarised perpendicular to its layers. In our tests on four layered semiconductors, that index less the one within the layers was 0.2 to 0.6 too high, so a large birefringence may be half the real one, and a small one many times too small or of the wrong sign.", "The onsets share the error of HSE06's gap. In our tests on 150 semiconductors to which it gave 1 to 4 eV, HSE06 missed the measured gap by 0.3 eV on average, and was up to about 1 eV too narrow in ionic ones.", "The remaining notes are on the crystal's structure and ground state.", "The gap in r²SCAN+rVV10 is typically 20 to 30% too narrow, by our tests."], "structure": {"cell": {"a": 24.879, "b": 8.32, "c": 7.912, "beta": 105.01}, "sites": [["Cd", "4c", 0.1324, 0.0049, 0.2117], ["C", "4c", -0.0007, 0.6387, 0.2492], ["C", "4c", 0.0224, 0.4889, 0.2303], ["C", "4c", 0.0292, 0.7771, 0.231], ["C", "4c", 0.0538, 0.6534, 0.7095], ["C", "4c", 0.0672, 0.1322, 0.8167], ["C", "4c", 0.0731, 0.1311, 0.5305], ["C", "4c", 0.0736, 0.4832, 0.1909], ["C", "4c", 0.1003, 0.6263, 0.1746], ["C", "4c", 0.1292, 0.573, 0.6569], ["C", "4c", 0.1715, 0.4582, 0.6334], ["C", "4c", 0.2168, 0.3026, 0.1647], ["C", "4c", 0.2211, 0.8827, 0.9847], ["O", "4c", 0.0841, 0.5179, 0.7047], ["O", "4c", 0.1941, 0.8911, 0.4613], ["O", "4c", 0.2468, 0.1586, 0.6361], ["N", "4c", 0.0498, 0.1631, 0.6531], ["N", "4c", 0.078, 0.7807, 0.6698], ["N", "4c", 0.0764, 0.1161, 0.9686], ["N", "4c", 0.0786, 0.7701, 0.1958], ["N", "4c", 0.0898, 0.1137, 0.4065], ["N", "4c", 0.127, 0.7279, 0.6361], ["N", "4c", 0.1852, 0.869, 0.0537], ["N", "4c", 0.1947, 0.2156, 0.2411], ["N", "4c", 0.2383, 0.4116, 0.0855], ["H", "4c", 0.001, 0.3792, 0.2475], ["H", "4c", 0.0131, 0.8955, 0.2477], ["H", "4c", 0.0923, 0.3692, 0.1733], ["H", "4c", 0.1404, 0.6288, 0.1446], ["H", "4c", 0.1561, 0.3867, 0.5148], ["H", "4c", 0.1711, 0.8398, 0.5311], ["H", "4c", 0.1821, 0.3741, 0.7425], ["H", "4c", 0.2088, 0.5223, 0.6241], ["H", "4c", 0.217, 0.8041, 0.4298], ["H", "4c", 0.2277, 0.0691, 0.5648], ["H", "4c", 0.2417, 0.6155, 0.2467]], "relaxed_in": "r²SCAN+rVV10", "starting_structure": "a measured one from the Crystallography Open Database"}, "values": {"refractive_index_at_long_wavelengths": 1.73, "electronic_permittivity": 2.98, "refractive_index_at_589_nm": 1.77, "refractive_index_at_589_nm_by_polarisation": {"at 47° from c": 1.59, "along b": 1.7, "at 32° from a": 1.98}, "birefringence_at_long_wavelengths": 0.346, "birefringence_at_589_nm": 0.387, "abbe_number": 25, "onset_of_direct_absorption_at_1_per_μm_eV": 4.33, "onset_above_band_gap_eV": 0.48, "onset_of_direct_absorption_at_10_per_μm_eV": 4.41, "direct_absorption_at_589_nm_per_μm": 0, "efficiency_of_an_ideal_solar_cell_0.5_μm_thick_by_direct_absorption_percent": 0.0}, "ground_state": {"method": "r²SCAN+rVV10", "program": "dft", "energy_above_hull_meV_per_atom": 258, "magnetic_order": "none"}, "notes_on_the_results": {"notes": ["Every transition is moved up by 0.93 eV, which makes the least direct gap 3.92 eV, as in HSE06. The band gap in HSE06 is 3.86 eV, and without phonons nothing is absorbed between the two.", "The transition across r²SCAN+rVV10's least direct gap, at Γ, is forbidden or nearly so: its Kane energy 2|p|²/m is under 0.01 eV. The first transition at that point whose mean Kane energy is 1 eV or more lies 0.60 eV higher.", "Direct absorption that is under 1 per μm, but can still matter in a thick piece, begins at the least direct gap of 3.92 eV.", "Some polarisation reaches 1 per μm at 4.09 eV, and at 4.51 eV all of them do, a spread of 0.42 eV. The first polarisation lies at 16° from a and the last at 34° from c, 87° apart. In between, the strongest absorption falls back to 0.39 per μm, at 4.22 eV.", "Up to 11 eV, the mean ε₂, smoothed by 0.1 eV, has 6 peaks, of which the lowest in energy and the most prominent are 2.1 at 4.6 eV, 1.7 at 5.0 eV, 4.7 at 7.0 eV and 1.8 at 9.3 eV.", "The remaining notes are on the crystal's structure and ground state.", "Its volume ends 7% smaller than in the measured structure from which it began. The calculation leaves out thermal and zero-point expansion."]}, "run_times": {"this_property": ["HSE06 single point with band energies (72 atoms, 15 k-points, bands at 5 k-points): 65 s on 32 vCPUs (AMD EPYC).", "r²SCAN+rVV10 single point with independent-particle optics (72 atoms, 24 k-points, 12-point k-mesh for the optics, 326 bands, k·p interpolation between the k-points): 74 s on 16 vCPUs (AMD EPYC).", "r²SCAN+rVV10 single point with independent-particle optics (72 atoms, 24 k-points, 1 k-point for the optics, 104 empty bands): 66 s on 16 vCPUs (AMD EPYC).", "Together these used 72 vCPU-minutes."]}}